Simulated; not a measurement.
{"property": "XPS core-level shifts at a defect", "host": "germanium", "formula": "Ge", "space_group": "Fd-3m", "defect": "C on a site of Ge", "symbol": "C_Ge(0)", "charge": 0, "series": ["Core-level shifts of the host's atoms around a guest on a site of Ge in germanium"], "method": "Every value is calculated by DFT, and not measured, in the plane-wave PAW program VASP 6.6.1. The cell has 216 sites, on the measured lattice (at 298 K, doi:10.1107/S0021889875010965), with one mean-value k-point, a cutoff of 410 eV, a finer grid for the density than usual and the PAW files C and Ge_GW. The Ge that gets a hole has Ge_d_GW instead, whose d shell is in the valence, both with the hole and without, but not in the relaxation or the table of atoms. The start is the lowest state of this charge in an earlier search of many sites, shapes and spins, in r²SCAN and HSE06. Its relaxation is in the meta-GGA r²SCAN, as a closed shell. That state's bonds, charges and core levels are used to choose at most three atoms, within 5.5 Å of the defect. On that structure, r²SCAN, the screened hybrid HSE06 and the GGA PBEsol give each one's binding energy as the difference of two total energies (ΔSCF), without and with a whole core hole. Its electron leaves the cell, the valence electrons relax, and the atoms and the other core electrons are held. The hole has no spin, and there is no spin–orbit coupling. Such an energy holds a constant of the PAW file, so only its shift is given, from a reference in the same supercell. Our own code aligns each cell with the perfect one by its far atoms' core levels, and takes out the potential of a charged defect's images, as Kumagai and Oba's point charges (Phys. Rev. B 89, 195205) in the crystal's calculated static permittivity. Bader charges are from critic2, with the smooth valence density summed in the whole density's basins, so they can differ from all-electron ones. The warm-ups start from neutral atoms' density, which in a charged cell draws a harmless warning from VASP's mixer (BRMIX).", "definitions": "A positive shift is to a higher binding energy. It's that between two peaks of one sample, with one Fermi level, in the limit of few defects. A defect that moves the Fermi level also moves all the peaks together, which isn't counted. A charged defect's own potential is counted, with no screening by free carriers or by a nearby defect of the other sign. The initial-state part is from the Kohn–Sham core level in the ground state, and the screening part is the rest, which is negative where the electrons screen the hole better than at the reference. The final state is the one that an SCF with a closed shell reached, and there are no satellites, widths or intensities. Few atoms lie beside a dilute defect, so a shift doesn't show that its peak could be seen. A small v is a vacancy.", "lab_check": "This method missed its lab check, whose mark was a mean miss of 25%. On 36 shifts of a host's atom with one or two known bonds changed, r²SCAN's mean miss was 0.63 eV, or 56% of the measured shifts' mean size (59% in HSE06 and 52% in PBEsol). Of the 34 that were measured at 0.3 eV or more, it gave 33 the right sign and 1 almost no shift, but it gave the smaller shift of Si–H in silicon the wrong sign. All are lines of O, C, Si, Ge or As, so no metal's line was checked, and none was measured at a lone defect in a bulk crystal. They are of the same bond at a surface, at an interface or in a film, where its strain, screening and charge differ. Our shift was too large in 13 of the 14 where our defect was charged (mostly O–H), and too small in 15 of the 22 where it was neutral. On 6 shifts between two forms of a guest, mostly in heavily doped or implanted samples, r²SCAN's mean miss was 2.55 eV (89%), with every sign right. Most of that miss is from two shifts in SiO₂ between forms of opposite charge, which it made about 2.5 times too large.", "known_error": "In our tests in r²SCAN, a cell about twice as large moved 35 shifts at 16 charged defects by a mean 0.02 eV (1.5% of their mean size) and at most 0.08, and 12 shifts at 6 neutral ones by a mean 0.04 eV (6%) and at most 0.15, at a deep defect in silicon. A cutoff of 600 eV with harder PAW files for the light elements moved 20 shifts by a mean 0.01 eV (0.7%). Like atoms' core levels in the perfect cells differ by up to 0.04 eV, and mostly by under 0.01, so a shift of under 0.1 eV means little. Searching 61 defects again, with three times the random moves, found a lower state at 7 of their 183 stable charges (4%).", "notes": ["C's own line isn't given, as this defect is the reference for C's other forms in this crystal.", "With one k-point, atoms that should be alike beside a deep defect in silicon can differ in their places and shifts, and the most shifted of them is the one given. This host's narrow gap probably gives it the same error."], "lines": [{"line": "Ge 2p", "atom": "Ge2", "which": "the Ge whose bonds the defect changes most, or one of several such, which is on or near a site of its own, 2.1 Å from the nearest part of the defect", "neighbours_in_r²SCAN": "1 C at 2.10 Å and 3 Ge at 2.50 Å", "Bader_charge_in_r²SCAN_e": 0.33, "against": "the line of Ge in the perfect crystal", "shift_eV": {"r²SCAN": 0.34, "HSE06": 0.36, "PBEsol": 0.31}, "agreement_between_methods": "The three methods agree on the sign. They span 0.05 eV, or 15% of their mean size.", "parts_in_r²SCAN_eV": {"initial_state": 0.28, "screening": 0.06}, "alignment_and_images_included_in_r²SCAN_eV": -0.03, "reference_sites_in_r²SCAN": [{"neighbours": "4 Ge at 2.45 Å", "Bader_charge_e": 0.0}]}], "structure_in_r²SCAN": {"shape": "One C lies on a 4-fold site of Ge, with 4 Ge at 2.10 Å.", "largest_force_eV_per_Å": 0.03, "triplet_above_the_closed_shell_at_this_structure_and_k_point_eV": 0.64, "primitive_cell_Å": ["0.0000 2.8289 -2.8289", "-2.8285 -2.8288 0.0000", "0.0000 2.8289 2.8289"], "supercell_matrix": [[3, 6, 3], [3, 0, 3], [3, 0, -3]], "nearest_image_Å": 17}, "run_times": ["r²SCAN relaxation in VASP, with core levels and a triplet's single point (216 atoms): 1,327 s on 16 vCPUs (AMD EPYC).", "r²SCAN relaxation of the perfect cell in VASP, with core levels (216 atoms): 403 s on 16 vCPUs (AMD EPYC).", "r²SCAN single point in VASP, and its Bader charges in critic2, 2 runs (216 atoms): 897 to 1,284 s each on 16 vCPUs (AMD EPYC).", "r²SCAN single points without a core hole and with each, in VASP, from a semilocal warm-up, 2 runs (216 atoms): 1,111 to 1,184 s each on 16 vCPUs (AMD EPYC).", "HSE06 single point without a core hole, in VASP, from a semilocal warm-up, 3 runs (216 atoms): 1,335 to 2,225 s each on 16 vCPUs (AMD EPYC, Intel Xeon).", "HSE06 single point with a core hole, in VASP, from a semilocal warm-up, 2 runs (216 atoms): 1,995 to 3,173 s each on 16 vCPUs (AMD EPYC).", "PBEsol single points without a core hole and with each, in VASP, from a semilocal warm-up, 2 runs (216 atoms): 379 to 605 s each on 16 vCPUs (AMD EPYC).", "PBEsol single point without a core hole, in VASP, from a semilocal warm-up (216 atoms): 180 s on 16 vCPUs (AMD EPYC)."]}